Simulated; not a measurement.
{"stack_from_the_bottom_up": "Ir(111) | about 10 Å of melt-quenched Ta3SiN2 | Ir(111)", "subject": "The electrical resistance and the adhesion of a thin melt-quenched film between two conductors, as at the floor of a via in a chip's wiring.", "series": ["Conductors on both sides of about 10 Å of melt-quenched Ta3SiN2 (what changes is the conductor)", "Liners between two crystals of Ir(111) (what changes is the liner, which is one sheet, a film of about 1 nm, or a few such films)"], "method": {"structure": "Plane-wave PAW r²SCAN in our DFT code, at 0 K, with a smooth cutoff centred on 570 eV and no spin–orbit coupling. The slab has 174 atoms and 77 Å², with vacuum beyond it and a dipole correction. Its crystals share one plane lattice, at which each bulk was relaxed along the normal. Each lead's outer planes keep that bulk's spacing, and the upper ones move as one block. The rest was relaxed with 12 k-points in the plane and 0.2 eV of Gaussian smearing, without spin.", "search": "The film's atoms were placed at random and heated to 4750 K between frozen leads, at a chosen density, on the learned potential PET-MAD-XS. It was cooled at once or within up to 7 ps (with every mass set to 40 u), and then briefly warmed to 700 K with the leads and its thickness free. Of 45 such quenches, PET-MAD picked the lowest that kept both leads whole and were nowhere much ordered, or else the least ordered. r²SCAN relaxed 3, which can order one further, and its lowest is given. So they're small samples of a very fast quench, chosen against order, and neither the film's lowest form nor a deposited film.", "resistance": "Landauer transmission at zero bias between two semi-infinite perfect crystals, from plane-wave PAW DFT in our DFT code, in r²SCAN, PBEsol and LAK (the meta-GGA of Lebeda, Aschebrock and Kümmel), all on one structure. The junction's potential comes from a slab of 294 atoms, with about 15 Å or more of each crystal, k-points that span 38 Å or more, a Gaussian smearing of 0.1 eV and no search for lower electronic states. Each crystal's potential comes from a bulk run of its own. The plane waves fade out smoothly around 570 eV in r²SCAN, 480 eV in PBEsol and 570 eV in LAK. The conductance per area, G, is averaged over the electrons' energies at 300 K, with the atoms at rest, and is summed over 74 inequivalent k-points in r²SCAN, on a fixed mesh of 12×12. With G₁ and G₂ the perfect crystals' ballistic conductances, the specific resistance is 1/G − (1/G₁ + 1/G₂)/2, a formula that takes the arriving electrons' directions to be randomised. 1 fΩ m² is 10⁻¹⁵ Ω m².", "adhesion": "The stack is parted at the weakest rigid cut that was found, which may run through the film, along one of its faces or just inside a lead. The rigid work of separation leaves each half's atoms as they were. The potentials ranked 74 partings, and r²SCAN their best 3. The relaxed work is the same cut's, and is lowered by any energy that the quenched film frees by rearranging, so that cut or another may relax to much less. The whole film is also parted rigidly from each lead, which strips off any of its light atoms that have bonded to that lead, and can leave one with no neighbour. Each half keeps the stack's plane lattice, and for the relaxed work was shaken and relaxed by r²SCAN, with no search for reconstructions. The energies are single points with 24 k-points and 0.15 eV of smearing, extrapolated to none, each with a search for lower electronic states, which tries other magnetic orders in r²SCAN only. PBEsol and RPBE use r²SCAN's structures, scaled evenly to their own mean volume of the two leads."}, "checks_and_errors": {"resistance": "This method missed its lab check. On sharp joins of 27 pairs of elemental metals, the main method differed from the resistances measured in cold, mostly sputtered multilayers by a factor of 1.8 on average, with 16 too high, and several off by over threefold. A magnet counted by a quarter of the sum of its two spins' resistances. Without the 4 pairs that mix most in those samples the mean factor was 1.6. Where two pairs' measurements differ by over 75%, it ordered them rightly 83% of the time. Through a layer of h-BN it was many orders of magnitude under the one measurement, whose transferred sheet may not have been in clean contact. We found no usable measurement for a conducting liner, a residue or a compound's join. As a second code, SIESTA with TBtrans repeated 88 of our smaller junctions in PBEsol, on the same structures and by the same formula. Of those, 53 had a liner or residue, and 81 were drawn at random. It gave no result on 2 more. It hadn't finished 2 more. Our DFT code's whole resistance differed from SIESTA's by a median 1.9%, and by at most 17%.", "adhesion": "Works of adhesion missed our lab check, on 12 similar pairs, nearly all with Cu. Clean cells at 0 K differed from the measurements, most of which were made hot, by 99% of their size on average (10 too high).", "our_tests_of_these_stacks": "In 12 stacks without a quenched film, longer leads with refined k-points moved the resistance by under 4%, but by 9% through graphene, and in eight denser k-points moved the work by under 1%. The other samples show how much the arrangement matters. No wider repeat or slower quench was tried.", "limits": "Each sample is one small periodic patch, whose atoms are at rest. Semilocal functionals can make an oxide or a nitride conduct too well."}, "layers_in_r²SCAN": {"lower Ir": {"crystal": "fcc", "surface_cells": 12, "principal_strains_in_the_plane_percent": [0.0, 0.0], "strain_along_the_normal_percent": 0.0}, "Ta3SiN2": {"atoms": {"Ta": 27, "Si": 9, "N": 18}, "atoms_per_nm2": 70.3, "range_of_their_heights_A": 8.47}, "upper Ir": {"crystal": "fcc", "surface_cells": 12, "principal_strains_in_the_plane_percent": [0.0, 0.0], "strain_along_the_normal_percent": 0.0, "least_angle_between_its_closest_rows_and_those_of_the_crystal_below_deg": 0, "orientation": "the lower lead's"}}, "resistance": {"by_method": {"r²SCAN": {"specific_resistance_fOhm_m2": 4.54, "conductance_per_fOhm_m2": 0.1973, "perfect_crystal's_ballistic_conductance_per_fOhm_m2": 1.9, "percent_of_channels_reflected": 89.6, "change_in_the_resistance_on_every_other_k_point_percent": -0.5}, "PBEsol": {"specific_resistance_fOhm_m2": 4.0, "conductance_per_fOhm_m2": 0.2212, "perfect_crystal's_ballistic_conductance_per_fOhm_m2": 1.93, "percent_of_channels_reflected": 88.5, "change_in_the_resistance_on_every_other_k_point_percent": -1.1}, "LAK": {"specific_resistance_fOhm_m2": 4.94, "conductance_per_fOhm_m2": 0.1827, "perfect_crystal's_ballistic_conductance_per_fOhm_m2": 1.86, "percent_of_channels_reflected": 90.2, "change_in_the_resistance_on_every_other_k_point_percent": -0.6}, "PBEsol+SOC": {"no_result": "It ran out of memory."}}, "range_across_methods_as_percent_of_their_mean": 20.8, "what_it_adds_to_a_via_of_10_by_10_nm_in_r²SCAN_ohm": 45.4}, "adhesion": {"the weakest cut": {"rigid_work_of_separation_J_m2": {"r²SCAN": 3.91, "PBEsol": 4.28, "RPBE": 3.15}, "relaxed_work_of_separation_J_m2": {"r²SCAN": 3.71, "PBEsol": 4.12, "RPBE": 2.98}, "where": "The cut leaves the film whole, and tears 12 Ir from the lower lead (whose planes have 12).", "work_functions_of_the_relaxed_faces_in_r²SCAN_eV": {"lower half": 5.53, "upper half": 5.03}}, "lower Ir | Ta3SiN2": {"rigid_work_of_parting_the_whole_film_from_that_lead_J_m2": {"r²SCAN": 5.66, "PBEsol": 5.8, "RPBE": 4.83}}, "Ta3SiN2 | upper Ir": {"rigid_work_of_parting_the_whole_film_from_that_lead_J_m2": {"r²SCAN": 6.17, "PBEsol": 6.28, "RPBE": 5.3}}}, "other_samples": [{"upper_lead's_orientation": "turned by 180° about the normal from the given form's", "r²SCAN_energy_over_the_given_form_J_m2": 0.341, "r²SCAN_specific_resistance_fOhm_m2": 4.46, "r²SCAN_rigid_work_of_separation_J_m2": 3.91, "r²SCAN_relaxed_work_of_separation_J_m2": 3.66, "notes": ["The film is disordered, apart from any layering.", "The cut leaves the film whole, and tears 12 Ir from the upper lead (whose planes have 12).", "As the halves relaxed, none of the film's 54 atoms moved by over 0.5 Å, and the furthest went 0.4 Å."]}, {"upper_lead's_orientation": "turned by 180° about the normal from the given form's", "r²SCAN_energy_over_the_given_form_J_m2": 0.368, "r²SCAN_specific_resistance_fOhm_m2": 3.41, "r²SCAN_rigid_work_of_separation_J_m2": 3.78, "r²SCAN_relaxed_work_of_separation_J_m2": 3.56, "notes": ["The film is disordered, apart from any layering.", "The cut leaves the film whole, and tears 12 Ir from the upper lead (whose planes have 12).", "As the halves relaxed, none of the film's 54 atoms moved by over 0.5 Å, and the furthest went 0.1 Å."]}], "with_copper_for_comparison": {"Cu(111) | about 10 Å of melt-quenched Ta3SiN2 | Cu(111)": {"specific_resistance_fOhm_m2": {"r²SCAN": 2.6, "PBEsol": 2.48, "LAK": 2.68}, "rigid_work_of_separation_J_m2": {"r²SCAN": 2.78, "PBEsol": 2.98, "RPBE": 2.13}, "notes": ["The cut parts the whole film cleanly from the lower lead."]}}, "bonds_and_charges_in_r²SCAN": {"Ta3SiN2": {"its_atoms": {"Ta": {"atoms": 27, "mean_bader_charge_e": 1.55}, "Si": {"atoms": 9, "mean_bader_charge_e": 0.08}, "N": {"atoms": 18, "mean_bader_charge_e": -1.73}}, "their_neighbours": {"N-N": {"shortest_A": 2.49}, "N-Si": {"shortest_A": 1.72, "within_2.18_A": {"for_each_atom": 0.2, "mean_A": 1.78}}, "N-Ta": {"shortest_A": 1.96, "within_2.59_A": {"for_each_atom": 4.3, "mean_A": 2.15}}, "N-Ir": {"shortest_A": 3.07}, "Si-N": {"shortest_A": 1.72, "within_2.18_A": {"for_each_atom": 0.4, "mean_A": 1.78}}, "Si-Si": {"shortest_A": 2.58, "within_2.66_A": {"for_each_atom": 0.7, "mean_A": 2.61}}, "Si-Ta": {"shortest_A": 2.51, "within_3.07_A": {"for_each_atom": 4.7, "mean_A": 2.69}}, "Si-Ir": {"shortest_A": 2.29, "within_3.02_A": {"for_each_atom": 1.7, "mean_A": 2.45}}, "Ta-N": {"shortest_A": 1.96, "within_2.59_A": {"for_each_atom": 2.9, "mean_A": 2.15}}, "Ta-Si": {"shortest_A": 2.51, "within_3.07_A": {"for_each_atom": 1.6, "mean_A": 2.69}}, "Ta-Ta": {"shortest_A": 2.73, "within_3.48_A": {"for_each_atom": 6.4, "mean_A": 3.12}}, "Ta-Ir": {"shortest_A": 2.53, "within_3.43_A": {"for_each_atom": 1.5, "mean_A": 2.8}}}, "the_leads'_atoms_that_it_touches_beyond_that_range": {"Ir": {"atoms": 24, "mean_bader_charge_e": -0.47}}}, "the leads' deeper relaxed planes": {"lower Ir": {"Ir": {"atoms": 24, "mean_bader_charge_e": 0.0}}, "upper Ir": {"Ir": {"atoms": 24, "mean_bader_charge_e": 0.0}}}, "net_bader_charge_e_per_nm2": {"lower Ir": -7.7, "Ta3SiN2": 14.8, "upper Ir": -7.1}}, "notes": ["The film is disordered, apart from any layering: in its most ordered slice of 16 heavy atoms, the strongest Bragg peak off the normal has 0.80 of a lattice's amplitude, against 0.69 for random places.", "Of its 18 N atoms, the lower lead bonds to none and the upper to none.", "As the halves relaxed, none of the film's 54 atoms moved by over 0.5 Å, and the furthest went 0.2 Å."], "structure": {"about": "The relaxed slab. Its first 24 atoms and its next 24 are perfect crystal, which the lower and the upper lead continue.", "cell_A": [[9.4182, 0.0, 0.0], [-4.7091, 8.1564, 0.0], [0.0, 0.0, 43.0]], "atoms_A": [["Ir", -3.139, 5.438, 8.72], ["Ir", 1.57, 0.0, 8.72], ["Ir", 1.57, 2.719, 8.72], ["Ir", 1.57, 5.438, 8.72], ["Ir", 6.279, 0.0, 8.72], ["Ir", 6.279, 2.719, 8.72], ["Ir", -0.785, 4.078, 8.72], ["Ir", -0.785, 6.797, 8.72], ["Ir", 3.924, 1.359, 8.72], ["Ir", 3.924, 4.078, 8.72], ["Ir", 3.924, 6.797, 8.72], ["Ir", -0.785, 1.359, 8.72], ["Ir", -3.924, 6.797, 6.5], ["Ir", 0.785, 1.359, 6.5], ["Ir", 0.785, 4.078, 6.5], ["Ir", 0.785, 6.797, 6.5], ["Ir", 5.494, 1.359, 6.5], ["Ir", 5.494, 4.078, 6.5], ["Ir", -1.57, 5.438, 6.5], ["Ir", 3.139, 0.0, 6.5], ["Ir", 3.139, 2.719, 6.5], ["Ir", 3.139, 5.438, 6.5], ["Ir", 7.849, 0.0, 6.5], ["Ir", -1.57, 2.719, 6.5], ["Ir", 1.588, 6.189, 34.054], ["Ir", 6.297, 0.752, 34.054], ["Ir", 6.297, 3.47, 34.054], ["Ir", -3.121, 6.189, 34.054], ["Ir", 1.588, 0.752, 34.054], ["Ir", 1.588, 3.47, 34.054], ["Ir", 3.942, 4.83, 34.054], ["Ir", 3.942, 7.549, 34.054], ["Ir", -0.767, 2.111, 34.054], ["Ir", -0.767, 4.83, 34.054], ["Ir", -0.767, 7.549, 34.054], ["Ir", 3.942, 2.111, 34.054], ["Ir", 2.372, 4.83, 36.274], ["Ir", 2.372, 7.549, 36.274], ["Ir", 7.082, 2.111, 36.274], ["Ir", -2.337, 4.83, 36.274], ["Ir", -2.337, 7.549, 36.274], ["Ir", 2.372, 2.111, 36.274], ["Ir", 4.727, 3.47, 36.274], ["Ir", 4.727, 6.189, 36.274], ["Ir", 0.018, 0.752, 36.274], ["Ir", 0.018, 3.47, 36.274], ["Ir", 0.018, 6.189, 36.274], ["Ir", 4.727, 0.752, 36.274], ["Ir", -0.783, 1.359, 15.28], ["Ir", -0.756, 4.094, 15.399], ["Ir", -0.782, 6.81, 15.269], ["Ir", 3.923, 1.34, 15.496], ["Ir", 3.895, 4.056, 15.379], ["Ir", 3.956, 6.815, 15.388], ["Ir", 1.549, 0.012, 15.548], ["Ir", 1.566, 2.706, 15.438], ["Ir", 1.567, 5.512, 15.489], ["Ir", 6.221, 0.017, 15.315], ["Ir", 6.323, 2.728, 15.682], ["Ir", -3.102, 5.42, 15.392], ["Ir", -1.568, 2.727, 13.143], ["Ir", -1.57, 5.401, 13.116], ["Ir", 3.13, 0.005, 13.139], ["Ir", 3.139, 2.712, 13.124], ["Ir", 3.145, 5.434, 13.143], ["Ir", 3.148, 8.137, 13.102], ["Ir", 0.799, 1.352, 13.118], ["Ir", 0.814, 4.075, 13.129], ["Ir", 0.786, 6.782, 13.11], ["Ir", 5.497, 1.377, 13.158], ["Ir", 5.49, 4.062, 13.14], ["Ir", -3.909, 6.797, 13.154], ["Ir", 7.057, 4.069, 10.907], ["Ir", -2.354, 6.795, 10.92], ["Ir", 2.361, 1.349, 10.916], ["Ir", 2.364, 4.081, 10.908], ["Ir", 2.347, 6.796, 10.907], ["Ir", 7.061, 1.362, 10.916], ["Ir", -0.001, 2.724, 10.923], ["Ir", -0.002, 5.433, 10.909], ["Ir", 4.71, 0.005, 10.914], ["Ir", 4.712, 2.713, 10.921], ["Ir", 4.716, 5.437, 10.928], ["Ir", 0.002, 0.0, 10.913], ["Ir", 3.936, 2.113, 27.379], ["Ir", 3.891, 4.924, 27.501], ["Ir", 3.957, 7.579, 27.437], ["Ir", -0.772, 2.09, 27.415], ["Ir", -0.795, 4.852, 27.307], ["Ir", -0.761, 7.539, 27.434], ["Ir", 6.266, 0.712, 27.459], ["Ir", 6.325, 3.442, 27.348], ["Ir", -3.156, 6.179, 27.183], ["Ir", 1.6, 0.771, 27.2], ["Ir", 1.625, 3.466, 27.319], ["Ir", 1.6, 6.176, 27.394], ["Ir", 4.709, 0.762, 29.631], ["Ir", 4.729, 3.478, 29.658], ["Ir", 4.743, 6.2, 29.664], ["Ir", 0.033, 0.77, 29.646], ["Ir", 0.02, 3.476, 29.616], ["Ir", 0.009, 6.175, 29.631], ["Ir", 2.379, 7.526, 29.65], ["Ir", 7.079, 2.106, 29.649], ["Ir", -2.345, 4.828, 29.612], ["Ir", -2.359, 7.534, 29.627], ["Ir", 2.373, 2.088, 29.609], ["Ir", 2.353, 4.798, 29.661], ["Ir", 0.801, 7.55, 31.864], ["Ir", 5.509, 2.111, 31.867], ["Ir", 5.515, 4.834, 31.856], ["Ir", -3.906, 7.558, 31.86], ["Ir", 0.808, 2.116, 31.849], ["Ir", 0.794, 4.836, 31.867], ["Ir", 3.153, 6.184, 31.869], ["Ir", 7.867, 0.747, 31.858], ["Ir", -1.549, 3.471, 31.845], ["Ir", -1.55, 6.188, 31.85], ["Ir", 3.16, 0.746, 31.852], ["Ir", 3.158, 3.465, 31.864], ["Ta", 3.411, 7.762, 19.439], ["Ta", 5.655, 1.21, 20.101], ["Si", 7.933, 2.324, 19.356], ["N", 3.288, 2.572, 22.829], ["Ta", 3.025, 7.741, 22.632], ["Ta", 0.566, 3.758, 20.002], ["Ta", 0.325, 1.645, 17.657], ["N", 1.042, 5.388, 24.041], ["N", 4.403, 0.61, 24.585], ["N", 3.944, 5.9, 22.989], ["Ta", -1.827, 6.897, 20.19], ["Ta", -1.662, 4.529, 17.738], ["Ta", -0.655, 5.549, 22.705], ["Ta", 0.797, 7.063, 25.168], ["Ta", -0.425, 2.28, 22.518], ["Ta", 2.22, 4.577, 22.624], ["N", 2.351, 0.384, 21.347], ["Ta", 6.208, 1.743, 25.086], ["N", 4.972, 3.333, 20.689], ["Ta", -3.723, 6.778, 17.678], ["Si", 3.17, 5.64, 17.302], ["N", -2.692, 4.958, 22.85], ["Ta", 6.903, 3.995, 20.93], ["Ta", 4.14, 4.976, 19.58], ["Si", 7.224, 1.042, 17.197], ["Ta", 3.174, 2.384, 20.782], ["Ta", -0.263, 0.959, 25.121], ["N", 2.643, 7.982, 24.618], ["N", 9.122, 0.301, 21.382], ["Ta", -2.115, 7.512, 25.088], ["Si", 1.06, 6.999, 21.266], ["N", -1.639, 6.552, 18.204], ["N", 2.455, 4.384, 20.621], ["N", 5.899, 5.935, 20.437], ["Si", 4.599, 3.755, 25.664], ["Ta", -0.225, 7.953, 17.57], ["Si", 0.904, 4.265, 17.363], ["Si", 0.921, 1.117, 20.426], ["N", 3.855, 1.217, 19.008], ["Si", 5.236, 4.097, 17.362], ["Ta", -3.46, 6.891, 22.626], ["N", -1.429, 2.721, 24.468], ["Ta", 4.861, 3.926, 23.128], ["N", 0.974, 2.309, 23.968], ["Ta", 4.085, 0.362, 22.578], ["N", 0.82, 0.129, 19.021], ["Ta", 3.128, 2.585, 17.694], ["Ta", -2.45, 4.731, 24.953], ["Ta", 4.193, 6.275, 25.126], ["N", -0.796, 5.24, 20.543], ["Ta", 2.824, 2.066, 24.815], ["Ta", 0.23, 3.877, 25.13], ["N", 6.316, 0.066, 18.42], ["Si", 6.455, 1.904, 22.442]]}, "run_times": ["r²SCAN relaxation of a bulk crystal, in our DFT code (1 atoms): 6 s on 8 vCPUs (AMD EPYC).", "r²SCAN relaxation of the bulk crystals on their common plane lattice, in our DFT code (1 atoms): 9 s on 8 vCPUs (AMD EPYC).", "melting and quenching of the film with the learned potentials PET-MAD-XS and PET-MAD (174 atoms): 1,229 s on 16 vCPUs (AMD EPYC).", "r²SCAN relaxation of the stack, in our DFT code, 3 runs (174 atoms): 3,501 to 8,987 s each on 32 vCPUs (AMD EPYC 9755, Intel Xeon).", "r²SCAN single point, in our DFT code, 24 runs (48 to 174 atoms): 42 to 371 s each on one H100.", "search for the weakest rigid cut with the learned potentials PET-MAD-XS and PET-MAD, 3 runs (174 atoms): 107 to 141 s each on 16 vCPUs (AMD EPYC, Intel Xeon).", "r²SCAN single point, in our DFT code, 4 runs (48 atoms): 1,010 to 4,031 s each on 16 vCPUs (AMD EPYC, Intel Xeon).", "r²SCAN single point, in our DFT code, in which at least one calculation stopped for want of memory, 11 runs: 409 to 1,332 s each on 16 vCPUs (AMD EPYC, AMD EPYC 9R45, Intel Xeon).", "r²SCAN relaxation of one of the parted halves, in our DFT code, 3 runs (48 atoms): 146 to 201 s each on 16 vCPUs (AMD EPYC, Intel Xeon).", "PBEsol relaxation of a bulk crystal, in our DFT code (1 atoms): 5 s on 8 vCPUs (AMD EPYC).", "PBEsol single point, in our DFT code, 4 runs (48 to 60 atoms): 516 to 2,127 s each on 16 vCPUs (AMD EPYC, Intel Xeon, Intel Xeon 6975P-C).", "RPBE relaxation of a bulk crystal, in our DFT code (1 atoms): 5 s on 8 vCPUs (AMD EPYC).", "RPBE single point, in our DFT code, 4 runs (48 to 60 atoms): 513 to 2,276 s each on 16 vCPUs (AMD EPYC, Intel Xeon).", "r²SCAN relaxation of one of the parted halves, in our DFT code, 3 runs (126 atoms): 36 to 49 s each on one H100.", "PBEsol single point, in our DFT code, 5 runs (114 to 174 atoms): 46 to 103 s each on one H100.", "RPBE single point, in our DFT code, 4 runs (114 to 174 atoms): 64 to 130 s each on one H100.", "PBEsol single point, in our DFT code, in which at least one calculation stopped for want of memory: 3,062 s on 32 vCPUs (Intel Xeon).", "RPBE single point, in our DFT code (114 atoms): 1,355 s on 32 vCPUs (AMD EPYC).", "r²SCAN single point, in our DFT code (60 atoms): 3,346 s on 32 vCPUs (AMD EPYC).", "r²SCAN transmission in our DFT code, 3 runs (294 atoms): 248 to 277 s each on one H100.", "PBEsol transmission in our DFT code (294 atoms): 200 s on one H100.", "LAK transmission in our DFT code (294 atoms): 252 s on one H100.", "transmission in our DFT code, with no result as it ran out of memory, 2 runs: 37 to 43 s each on one H100.", "PBEsol+SOC transmission in our DFT code, in which at least one calculation stopped for want of memory, 2 runs: 2 to 5 s each on 32 vCPUs (AMD EPYC).", "r²SCAN single point, in our DFT code, in which at least one calculation stopped for want of memory: 585 s on 32 vCPUs (AMD EPYC)."]}